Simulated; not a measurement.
{"series": "H replaced by X (2.4 per nm², or 1/3 for each (1×1) cell of the unreconstructed face), on Ge(111), with one H on each top Ge atom", "what_changes": "the halogen X", "about": "These values are gathered from the members' own records, and the series may have further members that aren't given here. A pair of members is compared in the methods that have both. The methods disagree on it if two put it in opposite orders, each by more than any stated margin, and it's otherwise too close to tell if one is within that margin. Signs are counted likewise. A percentage is null where the mean size is within the margin. Agreement between methods doesn't show that they're right.", "quantities": [{"quantity": "the mean energy of H(surface) + HX(g) → X(surface) + H₂(g), in eV", "methods_and_checks": ["r²SCAN+rVV10, on the lowest structures that a search on learned potentials and DFT's relaxations found. A mean or a change counts from the starting surface. RPBE, rev-vdW-DF2 and HSE06 are single points on the r²SCAN+rVV10 structures and lattice, and of those only rev-vdW-DF2 has dispersion. The cell keeps the untreated lattice, so a modified layer can be strained. Energies have no zero-point, thermal or spin–orbit terms, and none is a barrier. Against measurements, r²SCAN+rVV10 overbound atoms on metals by a mean 12% of their bonds (28% for halogens), where RPBE erred by 5%, and its shifts of levels were off by 38%. Both missed our marks. No binding energy was checked on a semiconductor."], "members": [{"member": "F", "note": "The added atoms lie on the surface, and break none of its back bonds.", "r²SCAN+rVV10": -0.4, "RPBE": -0.32, "rev-vdW-DF2": -0.41, "HSE06": -0.2}, {"member": "Cl", "note": "The added atoms lie on the surface, and break none of its back bonds.", "r²SCAN+rVV10": -0.73, "RPBE": -0.55, "rev-vdW-DF2": -0.76, "HSE06": -0.53}, {"member": "Br", "note": "The added atoms lie on the surface, and break none of its back bonds.", "r²SCAN+rVV10": -0.92, "RPBE": -0.7, "rev-vdW-DF2": -0.95, "HSE06": -0.7}, {"member": "I", "note": "The added atoms lie on the surface, and break none of its back bonds.", "r²SCAN+rVV10": -1.06, "RPBE": -0.78, "rev-vdW-DF2": -1.08, "HSE06": -0.81}], "agreement": {"margin": 0.03, "all methods": {"on_each_member's_sign": {"agree": 4, "disagree": 0}, "on_each_pair's_order": {"agree": 6, "disagree": 0}}, "RPBE against r²SCAN+rVV10": {"on_each_member's_sign": {"agree": 4, "disagree": 0}, "on_each_pair's_order": {"agree": 6, "disagree": 0}, "mean_difference": 0.19, "mean_absolute_difference_as_percent_of_the_mean_size": 24.4, "mean_absolute_difference_in_changes_between_members_as_percent_of_their_mean_size": 29.5}, "rev-vdW-DF2 against r²SCAN+rVV10": {"on_each_member's_sign": {"agree": 4, "disagree": 0}, "on_each_pair's_order": {"agree": 6, "disagree": 0}, "mean_difference": -0.0225, "mean_absolute_difference_as_percent_of_the_mean_size": 2.9, "mean_absolute_difference_in_changes_between_members_as_percent_of_their_mean_size": 3.2}, "HSE06 against r²SCAN+rVV10": {"on_each_member's_sign": {"agree": 4, "disagree": 0}, "on_each_pair's_order": {"agree": 6, "disagree": 0}, "mean_difference": 0.218, "mean_absolute_difference_as_percent_of_the_mean_size": 28.0, "mean_absolute_difference_in_changes_between_members_as_percent_of_their_mean_size": 7.8}}}, {"quantity": "the rise of the vacuum level over the slab's inside, in eV", "methods_and_checks": ["r²SCAN+rVV10, on the lowest structures that a search on learned potentials and DFT's relaxations found. A mean or a change counts from the starting surface. RPBE, rev-vdW-DF2 and HSE06 are single points on the r²SCAN+rVV10 structures and lattice, and of those only rev-vdW-DF2 has dispersion. The cell keeps the untreated lattice, so a modified layer can be strained. Energies have no zero-point, thermal or spin–orbit terms, and none is a barrier. Against measurements, r²SCAN+rVV10 overbound atoms on metals by a mean 12% of their bonds (28% for halogens), where RPBE erred by 5%, and its shifts of levels were off by 38%. Both missed our marks. No binding energy was checked on a semiconductor."], "members": [{"member": "F", "r²SCAN+rVV10": 0.92, "RPBE": 0.86, "rev-vdW-DF2": 0.88, "HSE06": 0.96}, {"member": "Cl", "r²SCAN+rVV10": 0.85, "RPBE": 0.82, "rev-vdW-DF2": 0.81, "HSE06": 0.88}, {"member": "Br", "r²SCAN+rVV10": 0.77, "RPBE": 0.72, "rev-vdW-DF2": 0.71, "HSE06": 0.8}, {"member": "I", "r²SCAN+rVV10": 0.63, "RPBE": 0.59, "rev-vdW-DF2": 0.57, "HSE06": 0.67}], "agreement": {"margin": 0.03, "all methods": {"on_each_member's_sign": {"agree": 4, "disagree": 0}, "on_each_pair's_order": {"agree": 6, "disagree": 0}}, "RPBE against r²SCAN+rVV10": {"on_each_member's_sign": {"agree": 4, "disagree": 0}, "on_each_pair's_order": {"agree": 6, "disagree": 0}, "mean_difference": -0.045, "mean_absolute_difference_as_percent_of_the_mean_size": 5.7, "mean_absolute_difference_in_changes_between_members_as_percent_of_their_mean_size": 10.5}, "rev-vdW-DF2 against r²SCAN+rVV10": {"on_each_member's_sign": {"agree": 4, "disagree": 0}, "on_each_pair's_order": {"agree": 6, "disagree": 0}, "mean_difference": -0.05, "mean_absolute_difference_as_percent_of_the_mean_size": 6.3, "mean_absolute_difference_in_changes_between_members_as_percent_of_their_mean_size": 8.4}, "HSE06 against r²SCAN+rVV10": {"on_each_member's_sign": {"agree": 4, "disagree": 0}, "on_each_pair's_order": {"agree": 6, "disagree": 0}, "mean_difference": 0.035, "mean_absolute_difference_as_percent_of_the_mean_size": 4.4, "mean_absolute_difference_in_changes_between_members_as_percent_of_their_mean_size": 4.2}}}, {"quantity": "the energy to take off GeX(g), in eV", "methods_and_checks": ["r²SCAN+rVV10. Each value is one local removal from the lowest structure that a search found, with ligands from within 5 Å. What stays behind was only relaxed, so a value is an upper bound, and can jump by several eV between members with the atom that was within reach and how well its hole heals. All the methods share those structures, so their agreement doesn't make such a jump a trend in etching. None has been checked against a measurement. RPBE, rev-vdW-DF2 and HSE06 are single points on the r²SCAN+rVV10 structures and lattice, and of those only rev-vdW-DF2 has dispersion. The cell keeps the untreated lattice, so a modified layer can be strained. Energies have no zero-point, thermal or spin–orbit terms, and none is a barrier."], "members": [{"member": "F", "note": "Bonds cut: 3 Ge–Ge. It had 1 of its 1 ligand already. Its own record lists a doubt.", "r²SCAN+rVV10": 4.9, "RPBE": 3.45, "rev-vdW-DF2": 3.98, "HSE06": 4.75}, {"member": "Cl", "note": "Bonds cut: 3 Ge–Ge. It had 1 of its 1 ligand already. Its own record lists a doubt.", "r²SCAN+rVV10": 5.01, "RPBE": 3.46, "rev-vdW-DF2": 4.13, "HSE06": 4.79}, {"member": "Br", "note": "Bonds cut: 3 Ge–Ge. It had 1 of its 1 ligand already. Its own record lists a doubt.", "r²SCAN+rVV10": 5.06, "RPBE": 3.46, "rev-vdW-DF2": 4.18, "HSE06": 4.81}, {"member": "I", "note": "Bonds cut: 3 Ge–Ge. It had 1 of its 1 ligand already. Its own record lists a doubt.", "r²SCAN+rVV10": 5.13, "RPBE": 3.46, "rev-vdW-DF2": 4.26, "HSE06": 4.84}], "agreement": {"margin": 0.03, "all methods": {"on_each_member's_sign": {"agree": 4, "disagree": 0}, "on_each_pair's_order": {"agree": 0, "disagree": 0, "too_close_to_tell": 6}}, "RPBE against r²SCAN+rVV10": {"on_each_member's_sign": {"agree": 4, "disagree": 0}, "on_each_pair's_order": {"agree": 0, "disagree": 0, "too_close_to_tell": 6}, "mean_difference": -1.57, "mean_absolute_difference_as_percent_of_the_mean_size": 31.2, "mean_absolute_difference_in_changes_between_members_as_percent_of_their_mean_size": 95.9}, "rev-vdW-DF2 against r²SCAN+rVV10": {"on_each_member's_sign": {"agree": 4, "disagree": 0}, "on_each_pair's_order": {"agree": 6, "disagree": 0}, "mean_difference": -0.888, "mean_absolute_difference_as_percent_of_the_mean_size": 17.7, "mean_absolute_difference_in_changes_between_members_as_percent_of_their_mean_size": 20.3}, "HSE06 against r²SCAN+rVV10": {"on_each_member's_sign": {"agree": 4, "disagree": 0}, "on_each_pair's_order": {"agree": 4, "disagree": 0, "too_close_to_tell": 2}, "mean_difference": -0.228, "mean_absolute_difference_as_percent_of_the_mean_size": 4.5, "mean_absolute_difference_in_changes_between_members_as_percent_of_their_mean_size": 60.8}}}, {"quantity": "the energy to take off GeX₂(g), in eV", "methods_and_checks": ["r²SCAN+rVV10. Each value is one local removal from the lowest structure that a search found, with ligands from within 5 Å. What stays behind was only relaxed, so a value is an upper bound, and can jump by several eV between members with the atom that was within reach and how well its hole heals. All the methods share those structures, so their agreement doesn't make such a jump a trend in etching. None has been checked against a measurement. RPBE, rev-vdW-DF2 and HSE06 are single points on the r²SCAN+rVV10 structures and lattice, and of those only rev-vdW-DF2 has dispersion. The cell keeps the untreated lattice, so a modified layer can be strained. Energies have no zero-point, thermal or spin–orbit terms, and none is a barrier."], "members": [{"member": "F", "note": "Bonds cut: 3 Ge–Ge, 1 Ge–H and 2 Ge–F. It had none of its 2 ligands, and took 2 from other atoms.", "r²SCAN+rVV10": 4.14, "RPBE": 2.59, "rev-vdW-DF2": 3.06, "HSE06": 3.84}, {"member": "Cl", "note": "Bonds cut: 3 Ge–Ge, 1 Ge–H and 2 Ge–Cl. It had none of its 2 ligands, and took 2 from other atoms. Its own record lists a doubt.", "r²SCAN+rVV10": 4.86, "RPBE": 2.95, "rev-vdW-DF2": 3.64, "HSE06": 4.61}, {"member": "Br", "note": "Bonds cut: 3 Ge–Ge, 1 Ge–H and 2 Ge–Br. It had none of its 2 ligands, and took 2 from other atoms.", "r²SCAN+rVV10": 4.89, "RPBE": 2.87, "rev-vdW-DF2": 3.81, "HSE06": 4.34}, {"member": "I", "note": "Bonds cut: 3 Ge–Ge, 1 Ge–H and 2 Ge–I. It had none of its 2 ligands, and took 2 from other atoms. Its own record lists a doubt.", "r²SCAN+rVV10": 5.38, "RPBE": 3.47, "rev-vdW-DF2": 4.45, "HSE06": 5.0}], "agreement": {"margin": 0.03, "all methods": {"on_each_member's_sign": {"agree": 4, "disagree": 0}, "on_each_pair's_order": {"agree": 5, "disagree": 1}}, "RPBE against r²SCAN+rVV10": {"on_each_member's_sign": {"agree": 4, "disagree": 0}, "on_each_pair's_order": {"agree": 5, "disagree": 0, "too_close_to_tell": 1}, "mean_difference": -1.85, "mean_absolute_difference_as_percent_of_the_mean_size": 38.3, "mean_absolute_difference_in_changes_between_members_as_percent_of_their_mean_size": 37.6}, "rev-vdW-DF2 against r²SCAN+rVV10": {"on_each_member's_sign": {"agree": 4, "disagree": 0}, "on_each_pair's_order": {"agree": 5, "disagree": 0, "too_close_to_tell": 1}, "mean_difference": -1.08, "mean_absolute_difference_as_percent_of_the_mean_size": 22.4, "mean_absolute_difference_in_changes_between_members_as_percent_of_their_mean_size": 23.2}, "HSE06 against r²SCAN+rVV10": {"on_each_member's_sign": {"agree": 4, "disagree": 0}, "on_each_pair's_order": {"agree": 5, "disagree": 0, "too_close_to_tell": 1}, "mean_difference": -0.37, "mean_absolute_difference_as_percent_of_the_mean_size": 7.7, "mean_absolute_difference_in_changes_between_members_as_percent_of_their_mean_size": 26.1}}}]}